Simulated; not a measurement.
{"title": "La dissolved in orthorhombic MoN", "series": ["Guests in orthorhombic MoN, on the Mo site", "La in conducting nitrides, on a metal's site"], "method": "Plane-wave PAW DFT in our DFT code, in a neutral periodic cell of the ideal crystal, of fixed size, at 0 K, with no zero-point energy or spin–orbit coupling. The learned potential PET-OMat-S 1.0 proposed starting structures, and gives none of the values. r²SCAN relaxed them with quicker settings: a 2×2×2 k-mesh, a smearing of 0.2 eV, coarser grids, larger cores for a host's late metals, and plane waves that fade out around 390 eV. r²SCAN's energies are single points at those structures, on a 7×7×6 mesh (interpolated from a coarser one) with that cutoff at 510 eV and a search for lower electronic and magnetic states, and are extrapolated from a smearing of 0.1 eV to none. PBEsol, RPBE and optB86b-vdW gave single points on the coarse mesh, with spin only where r²SCAN has moments and with those structures stretched to each one's own lattice, and take r²SCAN's correction for the mesh.", "definitions": "A solution energy is that of putting one guest atom in the crystal, and is positive where that costs energy. The guest comes from double hexagonal close-packed La. A removed host atom goes to a reservoir at either of two limits. Each is where the host meets that pure element (body-centred cubic Mo; N₂ gas) or, if that comes first, where the other element's vacancies cost nothing. Each method has its own limits, which are named as in r²SCAN. These are outer bounds, which ignore antisites, the host's other compounds and any that the guest would form. A relaxation volume is by how much the defect would swell the crystal at a fixed shape (which the bulk modulus also assumes), from the cell's pressure. The strain energy is roughly what that swelling would take off the solution energy, and hasn't been taken off. A route's highest saddle includes the making of any vacancy, and so is its activation energy in equilibrium, along its easiest direction. Routes and sites that aren't listed aren't compared, and may be lower.", "known_errors": "These solution energies haven't been checked against measurements. In compounds, activation energies were on average 51% off the measured ones, and 9 of 10 were too high. That misses our mark for the values. In tests, a final mesh 1.6 times as dense moved 9 solution energies by 0.03 eV on average (0.9% of their size, and 0.06 eV at most). Cells of twice the size moved 15 solution energies by 0.05 eV on average (1.4% of their size, and 0.19 eV at most). VASP in our DFT code's place moved 9 solution energies by 0.01 eV on average (0.3% of their size, and 0.03 eV at most).", "doubts": ["Some of these results are doubtful; see the notes after them."], "host": {"name": "orthorhombic MoN", "structure": "MnP type, a distortion of the NiAs stacking, as a model of the hexagonal δ phase, which is unstable at 0 K in r²SCAN", "space_group": "Pnma (62)", "r²SCAN lattice constants, Å": [5.619, 2.854, 5.016], "r²SCAN bulk modulus, GPa": 355, "supercell": "96 sites, at least 10.24 Å from their images", "formation energy, eV per atom": {"r²SCAN": -0.51, "PBEsol": -0.61, "RPBE": -0.22, "optB86b-vdW": -0.59}, "r²SCAN mean Bader charges, e": {"Mo": 1.48, "N": -1.48}, "r²SCAN chemical potentials, in eV from the pure elements'": {"Mo-rich": {"Mo": 0.0, "N": -1.03}, "N-rich": {"Mo": -1.03, "N": 0.0}}}, "sites": {"on the Mo site": {"solution energy, eV": {"against pure Mo": {"r²SCAN": 1.93, "PBEsol": 1.85, "RPBE": 1.6, "optB86b-vdW": 1.68}, "Mo-rich": {"r²SCAN": 1.93, "PBEsol": 1.85, "RPBE": 1.6, "optB86b-vdW": 1.68}, "N-rich": {"r²SCAN": 0.91, "PBEsol": 0.78, "RPBE": 1.16, "optB86b-vdW": 0.6}}, "agreement": "r²SCAN, PBEsol, RPBE and optB86b-vdW put its value against pure Mo from 1.60 to 1.93 eV, a spread of 17% of r²SCAN's value.", "in r²SCAN": {"guest's nearest atoms' distances, Å": {"N": [2.34, 2.35, 2.38, 2.38, 2.4, 2.41], "Mo": [2.84, 2.89, 2.95, 2.96, 2.99, 2.99]}, "guest's Bader charge, e": 1.54, "guest's Bader volume, Å³": 14.9, "guest's moment, μB": 0.0, "relaxation volume, Å³": 13.2, "those distances in the perfect crystal, Å": {"N": [2.15, 2.18, 2.18, 2.18, 2.18, 2.22], "Mo": [2.65, 2.65]}, "guest's distance from the site, Å": 0.12, "largest move of a host atom, Å": 0.3, "strain energy of the fixed cell, eV": 0.2, "atoms around the guest (x y z from it, Å)": "N 1.47 -1.54 -0.98; N 1.53 1.53 -0.93; N -1.55 1.54 0.93; N -1.58 -1.54 0.90; N -1.45 0.02 -1.92; N 1.65 -0.01 1.75; Mo -2.84 0.05 -0.19; Mo 2.88 -0.07 -0.19; Mo 0.07 -1.54 2.52; Mo 0.07 1.55 2.52; Mo 0.07 -2.99 0.06; Mo 0.07 2.99 0.07; Mo 0.08 1.52 -2.72; Mo 0.08 -1.50 -2.74"}}}, "compared": {"Mo-rich": {"each route's highest saddle over the guest on its lowest site, or in a pair with a vacancy where that lies lower, eV": {"by Mo vacancies": {"r²SCAN": 3.48, "PBEsol": 3.64, "RPBE": 3.33, "optB86b-vdW": 3.52}}, "such a pair's depth under the lowest site, with its vacancy paid for and with no clusters, eV": {"on Mo sites": {"r²SCAN": 0.87, "PBEsol": 0.35, "RPBE": 0.99, "optB86b-vdW": 0.42}}}, "N-rich": {"each route's highest saddle over the guest on its lowest site, or in a pair with a vacancy where that lies lower, eV": {"by Mo vacancies": {"r²SCAN": 3.48, "PBEsol": 3.64, "RPBE": 3.33, "optB86b-vdW": 3.52}}, "such a pair's depth under the lowest site, with its vacancy paid for and with no clusters, eV": {"on Mo sites": {"r²SCAN": 1.9, "PBEsol": 1.42, "RPBE": 1.43, "optB86b-vdW": 1.5}}}}, "notes_on_the_results": {"doubts": ["With the quicker settings the perfect supercell distorts by itself, and gains 0.07 eV. Its defects may distort it differently, so their energies are uncertain by about that much.", "The route by Mo vacancies has doubts, which its own record lists."]}, "run_times": ["r²SCAN relaxation of the perfect supercell, in our DFT code (96 atoms): 48 s on 16 vCPUs (AMD EPYC).", "r²SCAN single points at the full cutoff, on the fine mesh with a search for lower electronic states, and on the coarse mesh, in our DFT code (96 atoms): 607 s on 16 vCPUs (AMD EPYC).", "single points in PBEsol, RPBE, optB86b-vdW, in our DFT code (96 atoms): 63 s on 8 vCPUs (AMD EPYC).", "relaxations of a reference crystal or molecule in each functional, in our DFT code, 8 runs (1 to 8 atoms): 6 to 66 s each on 8 vCPUs (AMD EPYC).", "a search for single sites' forms with the learned potential PET-OMat-S 1.0, which only proposes structures (96 atoms): 54 s on 4 vCPUs (AMD EPYC).", "r²SCAN relaxations of one site, in our DFT code (96 atoms): 93 s on 8 vCPUs (AMD EPYC 9755).", "r²SCAN single points at the full cutoff, on the fine mesh with a search for lower electronic states, and on the coarse mesh, in our DFT code (96 atoms): 33 s on one H100.", "single points in PBEsol, RPBE, optB86b-vdW, in our DFT code (96 atoms): 10 s on one H100."]}